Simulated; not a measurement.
{"material": "amorphous Al₁O₁.₂₉N₀.₁₄ on SiGe", "family": "amorphous insulators on silicon, germanium and other cubic channels", "design": {"channel": "SiGe", "host": "Al", "guest": null, "share": 0.1, "nitrogen": 0.1}, "what": "one periodic stack of amorphous Al₁O₁.₂₉N₀.₁₄ and SiGe(001), with two interfaces", "formula": "Al60Ge44N10O91Si44", "method": "A stack is periodic, with two abrupt interfaces on SiGe(001), and has no native oxide, interlayer, hydrogen or fixed charge. The insulator has just enough extra anions to take the electrons of the faces' cut bonds. The channel is an unstrained, ordered cell of eight atoms, and not a random alloy. The insulator was melted and quenched between the faces by the learned potential PET-MAD, with every mass set to 25 u, under restraints that keep the channel whole, its back bonds free of anions, the anions apart and the film unpolarised. Then r²SCAN relaxed it for up to about eight steps at one k-point, with the channel's inner planes held, and lined up the two sides by the potentials at their atoms. The insulator's edges are medians over 6 cells of the glass alone, which PET-MAD quenched and r²SCAN relaxed. They are from PBE0 with 1/ε∞ of exact exchange, in one snapshot of PET-MAD's zero-point and 300 K vibrations. The channel's edges are HSE06's at r²SCAN's lattice, with the valence edge raised as spin–orbit coupling raises r²SCAN's. The code is our DFT code, but for the channel's lattice and spin–orbit shift and the glass's ε∞, which are VASP's.", "check_against_measurements": {"summary": "This method failed its check, against internal photoemission from one group on 12 channels and photoemission from seven groups on silicon. Between channels, a change in the insulator's conduction edge over the channel's valence edge was 0.68 eV off (root mean square), where 0.5 was allowed and predicting no change gives 0.70. A change of insulator was 0.69 eV off for electrons, against 0.64, and 0.87 for holes, against 0.92. Without silica, both were about twice as far off as predicting no change. Against internal photoemission, the conduction edges of insulators other than silica lay 0.5 eV too low on silicon, on average, and 0.5 eV too high on germanium. Barriers for holes were 0.7 eV too high on average, and Al₂O₃'s and HfO₂'s on silicon 0.9 to 2.3 eV too high. Nine of the alloy channels weren't compared, SiGe among them. The channel's gap, which the barrier for electrons subtracts, is unchecked, as are the density, the permittivity and the bonds.", "properties": {}}, "caveats": ["The potential feels no long-range field, and it sets where the ions near the interface end up, and so the interface's dipole. Melting eight pairs again in r²SCAN moved their mean barriers by up to 0.7 eV, and the standard errors leave that out.", "A stack has a gap if r²SCAN gives it over 0.3 eV at its one k-point. The others are averaged in, and the mean is unsound if they are the majority.", "By our own rule, a cell is partly crystallised if its cations' strongest Bragg peak is over half a perfect crystal's. Glassy ones have 0.15 to 0.4 of it, and some lie between.", "The hybrid's gaps of these glasses can miss those of real films by about 2 eV either way. Silica's is 9.9 eV against a measured 8.9 (Afanas'ev and Stesmans, 2000)."], "this_stack": {"electron_barrier_ev": 2.008, "hole_barrier_ev": 3.593, "r2scan_gap_at_one_k_point_ev": 0.598}, "mean_of_all_stacks": {"electron_barrier_ev": 2.255, "hole_barrier_ev": 3.343, "percent_with_a_gap": 80.0}, "partly_crystallised": false, "strongest_bragg_peak_of_the_cations": 0.267, "mean_atom_of_the_channel_faces": {"bonds_to_insulator_anions": 2.0, "bonds_to_insulator_cations": 0.062, "bonds_along_the_face": 0.0, "share_with_under_four_bonds": 0.062}, "largest_force_left_ev_angstrom": 0.042, "quench_ps": 13.8, "structure_from_learned_potential": {"lattice_angstrom": [[11.106, 0.0, 0.0], [0.0, 11.106, 0.0], [0.0, 0.0, 31.773]], "sites_fractional": [["Si", 0.0268, 0.0136, 0.4386], ["Ge", 0.2337, 0.2267, 0.4284], ["Si", 0.0132, 0.4927, 0.4273], ["Ge", 0.2072, 0.7149, 0.4379], ["Si", 0.505, 0.0, 0.4406], ["Ge", 0.7008, 0.2045, 0.4373], ["Si", 0.5179, 0.5373, 0.4474], ["Ge", 0.7397, 0.7398, 0.4362], ["Si", 0.1233, 0.3657, 0.3853], ["Ge", 0.3823, 0.111, 0.3919], ["Si", 0.113, 0.8686, 0.3931], ["Ge", 0.3751, 0.6219, 0.3977], ["Si", 0.6036, 0.3745, 0.4016], ["Ge", 0.8742, 0.1183, 0.3978], ["Si", 0.6147, 0.8729, 0.394], ["Ge", 0.8775, 0.6218, 0.392], ["Si", 0.9928, 0.2421, 0.3486], ["Ge", 0.2453, 0.9926, 0.3498], ["Si", 0.9977, 0.747, 0.3484], ["Ge", 0.2518, 0.501, 0.3492], ["Si", 0.5, 0.2481, 0.3514], ["Ge", 0.7437, 0.9973, 0.3512], ["Si", 0.4971, 0.7464, 0.3507], ["Ge", 0.7392, 0.4928, 0.3529], ["Si", 0.1223, 0.125, 0.3059], ["Ge", 0.3778, 0.375, 0.3059], ["Si", 0.1223, 0.625, 0.3059], ["Ge", 0.3778, 0.875, 0.3059], ["Si", 0.6223, 0.125, 0.3059], ["Ge", 0.8778, 0.375, 0.3059], ["Si", 0.6223, 0.625, 0.3059], ["Ge", 0.8778, 0.875, 0.3059], ["Si", 0.0027, 0.0, 0.2622], ["Ge", 0.2472, 0.25, 0.2622], ["Si", 0.0027, 0.5, 0.2622], ["Ge", 0.2472, 0.75, 0.2622], ["Si", 0.5027, 0.0, 0.2622], ["Ge", 0.7472, 0.25, 0.2622], ["Si", 0.5027, 0.5, 0.2622], ["Ge", 0.7472, 0.75, 0.2622], ["Si", 0.1223, 0.375, 0.2185], ["Ge", 0.3778, 0.125, 0.2185], ["Si", 0.1223, 0.875, 0.2185], ["Ge", 0.3778, 0.625, 0.2185], ["Si", 0.6223, 0.375, 0.2185], ["Ge", 0.8778, 0.125, 0.2185], ["Si", 0.6223, 0.875, 0.2185], ["Ge", 0.8778, 0.625, 0.2185], ["Si", 0.0027, 0.25, 0.1748], ["Ge", 0.2472, 0.0, 0.1748], ["Si", 0.0027, 0.75, 0.1748], ["Ge", 0.2472, 0.5, 0.1748], ["Si", 0.5027, 0.25, 0.1748], ["Ge", 0.7472, 0.0, 0.1748], ["Si", 0.5027, 0.75, 0.1748], ["Ge", 0.7472, 0.5, 0.1748], ["Si", 0.1223, 0.125, 0.1311], ["Ge", 0.3778, 0.375, 0.1311], ["Si", 0.1223, 0.625, 0.1311], ["Ge", 0.3778, 0.875, 0.1311], ["Si", 0.6223, 0.125, 0.1311], ["Ge", 0.8778, 0.375, 0.1311], ["Si", 0.6223, 0.625, 0.1311], ["Ge", 0.8778, 0.875, 0.1311], ["Si", 0.0033, 0.0046, 0.0865], ["Ge", 0.2554, 0.2435, 0.0881], ["Si", 0.0031, 0.5038, 0.0869], ["Ge", 0.242, 0.7576, 0.085], ["Si", 0.505, 0.0014, 0.0857], ["Ge", 0.7397, 0.2576, 0.0865], ["Si", 0.4942, 0.5126, 0.0885], ["Ge", 0.7492, 0.7477, 0.0879], ["Si", 0.1372, 0.3802, 0.0487], ["Ge", 0.3923, 0.1342, 0.0397], ["Si", 0.1126, 0.878, 0.0397], ["Ge", 0.3875, 0.6482, 0.0414], ["Si", 0.612, 0.3926, 0.0459], ["Ge", 0.8794, 0.1393, 0.0444], ["Si", 0.6272, 0.8734, 0.0441], ["Ge", 0.8802, 0.6295, 0.0424], ["Si", 0.021, 0.2576, 0.0068], ["Ge", 0.2394, 0.0314, 0.9953], ["Si", 0.953, 0.7453, 0.9848], ["Ge", 0.2882, 0.4816, 0.0053], ["Si", 0.5008, 0.2815, 0.9975], ["Ge", 0.786, 0.9741, 0.0049], ["Si", 0.5173, 0.7627, 0.9925], ["Ge", 0.7131, 0.5387, 0.0019], ["O", 0.9366, 0.6105, 0.525], ["O", 0.2839, 0.1428, 0.8429], ["O", 0.9687, 0.7705, 0.6488], ["Al", 0.5138, 0.6211, 0.5409], ["O", 0.6673, 0.6426, 0.552], ["O", 0.9242, 0.8917, 0.9908], ["O", 0.2081, 0.8613, 0.6687], ["Al", 0.3801, 0.8525, 0.6717], ["O", 0.6562, 0.3553, 0.8791], ["Al", 0.0134, 0.3853, 0.9196], ["O", 0.6265, 0.5844, 0.6592], ["O", 0.8966, 0.2501, 0.5507], ["O", 0.5383, 0.0702, 0.7574], ["Al", 0.9153, 0.8883, 0.6113], ["Al", 0.3199, 0.7924, 0.761], ["Al", 0.5859, 0.9402, 0.9244], ["O", 0.6687, 0.8406, 0.8892], ["O", 0.9987, 0.13, 0.9011], ["Al", 0.1267, 0.1583, 0.9278], ["O", 0.4253, 0.9306, 0.4753], ["O", 0.0395, 0.1, 0.7695], ["Al", 0.1523, 0.4759, 0.8524], ["Al", 0.7466, 0.4759, 0.9023], ["Al", 0.842, 0.2452, 0.7104], ["Al", 0.8193, 0.8203, 0.6908], ["Al", 0.8612, 0.1112, 0.5697], ["O", 0.8811, 0.3873, 0.8897], ["Al", 0.2576, 0.981, 0.8299], ["Al", 0.5826, 0.2632, 0.6765], ["O", 0.1712, 0.3655, 0.7085], ["N", 0.1333, 0.4118, 0.5368], ["O", 0.9731, 0.3417, 0.9694], ["O", 0.387, 0.364, 0.9767], ["O", 0.7745, 0.7907, 0.4877], ["Al", 0.8937, 0.1201, 0.7901], ["O", 0.7448, 0.4052, 0.6018], ["O", 0.7866, 0.0349, 0.5274], ["Al", 0.5859, 0.226, 0.9071], ["Al", 0.6429, 0.012, 0.6271], ["Al", 0.3399, 0.8505, 0.5116], ["O", 0.0961, 0.5736, 0.6078], ["O", 0.9136, 0.8932, 0.8914], ["Al", 0.4272, 0.3918, 0.601], ["Al", 0.2171, 0.0241, 0.6711], ["O", 0.304, 0.4704, 0.8698], ["O", 0.4281, 0.7801, 0.7191], ["Al", 0.3283, 0.631, 0.8494], ["O", 0.1577, 0.1697, 0.538], ["Al", 0.4512, 0.9033, 0.5794], ["Al", 0.8762, 0.0521, 0.8829], ["O", 0.907, 0.2307, 0.6579], ["Al", 0.9651, 0.393, 0.7897], ["N", 0.4692, 0.8474, 0.9509], ["Al", 0.2712, 0.578, 0.662], ["O", 0.4175, 0.2617, 0.9009], ["Al", 0.257, 0.2997, 0.523], ["O", 0.3505, 0.9425, 0.8739], ["O", 0.6251, 0.2414, 0.5349], ["N", 0.0838, 0.1014, 0.6902], ["Al", 0.9766, 0.8772, 0.8391], ["O", 0.8513, 0.709, 0.9497], ["O", 0.0805, 0.302, 0.609], ["Al", 0.8225, 0.6802, 0.55], ["Al", 0.7515, 0.5271, 0.6932], ["N", 0.4673, 0.6975, 0.8677], ["Al", 0.3163, 0.3798, 0.9183], ["O", 0.3809, 0.6916, 0.6502], ["Al", 0.6628, 0.2741, 0.5854], ["O", 0.9496, 0.7312, 0.8151], ["Al", 0.8236, 0.6305, 0.8235], ["Al", 0.842, 0.3689, 0.6442], ["Al", 0.3847, 0.8035, 0.9013], ["O", 0.214, 0.0947, 0.6225], ["N", 0.2726, 0.1967, 0.7552], ["O", 0.8779, 0.8307, 0.5608], ["O", 0.7427, 0.4679, 0.955], ["O", 0.2506, 0.5119, 0.9511], ["O", 0.1269, 0.1157, 0.4478], ["O", 0.2313, 0.7652, 0.4892], ["O", 0.3564, 0.0073, 0.696], ["O", 0.8826, 0.0065, 0.8276], ["O", 0.8742, 0.2598, 0.814], ["Al", 0.6666, 0.7285, 0.751], ["O", 0.1325, 0.6155, 0.6874], ["Al", 0.045, 0.2786, 0.5535], ["O", 0.9603, 0.8691, 0.7163], ["O", 0.1721, 0.6123, 0.8267], ["O", 0.9644, 0.4204, 0.4674], ["O", 0.6384, 0.6182, 0.4462], ["O", 0.5711, 0.9998, 0.5672], ["O", 0.3658, 0.6643, 0.7912], ["Al", 0.3852, 0.068, 0.7473], ["O", 0.5422, 0.2952, 0.6224], ["O", 0.6953, 0.7192, 0.8056], ["O", 0.0688, 0.5236, 0.898], ["Al", 0.0464, 0.1622, 0.6369], ["N", 0.9146, 0.4983, 0.6714], ["O", 0.6089, 0.6516, 0.981], ["O", 0.8522, 0.4874, 0.8087], ["N", 0.8198, 0.097, 0.7371], ["O", 0.7332, 0.1345, 0.6032], ["O", 0.7428, 0.6125, 0.8729], ["O", 0.3018, 0.2941, 0.4714], ["O", 0.9811, 0.9484, 0.4806], ["Al", 0.9751, 0.0249, 0.7243], ["O", 0.5926, 0.2348, 0.9624], ["Al", 0.051, 0.4787, 0.7084], ["O", 0.0342, 0.5316, 0.761], ["O", 0.2521, 0.7137, 0.897], ["Al", 0.6204, 0.7162, 0.8581], ["Al", 0.2652, 0.2725, 0.8066], ["Al", 0.4902, 0.6336, 0.6886], ["Al", 0.326, 0.3397, 0.7268], ["Al", 0.116, 0.2137, 0.733], ["O", 0.4902, 0.9058, 0.633], ["O", 0.3571, 0.3158, 0.5623], ["Al", 0.1745, 0.0462, 0.5726], ["O", 0.7313, 0.9583, 0.95], ["O", 0.6913, 0.8722, 0.7249], ["O", 0.513, 0.5202, 0.5853], ["O", 0.7847, 0.6734, 0.7166], ["O", 0.9688, 0.3148, 0.739], ["Al", 0.4211, 0.5432, 0.7619], ["O", 0.2617, 0.0762, 0.9357], ["O", 0.1607, 0.7626, 0.7501], ["Al", 0.1624, 0.4384, 0.5947], ["O", 0.7759, 0.9079, 0.6427], ["O", 0.296, 0.4561, 0.6269], ["O", 0.1242, 0.9065, 0.8327], ["Al", 0.7938, 0.2854, 0.8604], ["Al", 0.1591, 0.6273, 0.9285], ["O", 0.1101, 0.1517, 0.9848], ["O", 0.0824, 0.7059, 0.9666], ["O", 0.4528, 0.2959, 0.7018], ["O", 0.3574, 0.4054, 0.7804], ["O", 0.7516, 0.1502, 0.8851], ["Al", 0.0808, 0.6666, 0.7864], ["O", 0.6234, 0.0996, 0.6756], ["O", 0.1629, 0.3093, 0.9141], ["Al", 0.0375, 0.5122, 0.5063], ["O", 0.3266, 0.9419, 0.781], ["Al", 0.7995, 0.829, 0.9212], ["O", 0.444, 0.7694, 0.5459], ["Al", 0.6609, 0.0348, 0.7272], ["Al", 0.9618, 0.6119, 0.6314], ["Al", 0.8599, 0.9041, 0.5109], ["O", 0.1174, 0.3558, 0.8177], ["Al", 0.6716, 0.5556, 0.6029], ["O", 0.1082, 0.5866, 0.4542], ["Al", 0.634, 0.0903, 0.5242], ["O", 0.5654, 0.6037, 0.7409], ["O", 0.4678, 0.5464, 0.4948], ["Al", 0.3718, 0.1006, 0.8922], ["N", 0.9943, 0.0338, 0.5961], ["O", 0.3689, 0.5306, 0.7078], ["Al", 0.0926, 0.7762, 0.6948], ["N", 0.6094, 0.0905, 0.4646], ["N", 0.7244, 0.3535, 0.692], ["O", 0.8227, 0.6286, 0.6047], ["O", 0.3002, 0.9456, 0.5568], ["O", 0.5301, 0.0718, 0.902]]}, "structure_after_r2scan": {"lattice_angstrom": [[11.106, 0.0, 0.0], [0.0, 11.106, 0.0], [0.0, 0.0, 31.773]], "sites_fractional": [["Si", 0.0307, 0.0092, 0.4388], ["Ge", 0.2375, 0.2225, 0.428], ["Si", 0.0133, 0.4908, 0.426], ["Ge", 0.2095, 0.7107, 0.4376], ["Si", 0.5071, 0.9932, 0.44], ["Ge", 0.7004, 0.1958, 0.4353], ["Si", 0.5221, 0.5317, 0.4459], ["Ge", 0.7422, 0.7334, 0.4351], ["Si", 0.1261, 0.3623, 0.3859], ["Ge", 0.3846, 0.1073, 0.3916], ["Si", 0.1152, 0.864, 0.3934], ["Ge", 0.3774, 0.6196, 0.3979], ["Si", 0.6053, 0.3683, 0.4008], ["Ge", 0.8792, 0.1168, 0.3984], ["Si", 0.6169, 0.8666, 0.3942], ["Ge", 0.8793, 0.6202, 0.3907], ["Si", 0.9934, 0.2421, 0.3485], ["Ge", 0.2444, 0.9904, 0.3496], ["Si", 0.9983, 0.7474, 0.3478], ["Ge", 0.2515, 0.4999, 0.349], ["Si", 0.4985, 0.2464, 0.3503], ["Ge", 0.7426, 0.9968, 0.3515], ["Si", 0.4968, 0.7453, 0.3502], ["Ge", 0.7389, 0.4905, 0.3521], ["Si", 0.1223, 0.125, 0.3059], ["Ge", 0.3778, 0.375, 0.3059], ["Si", 0.1223, 0.625, 0.3059], ["Ge", 0.3778, 0.875, 0.3059], ["Si", 0.6223, 0.125, 0.3059], ["Ge", 0.8778, 0.375, 0.3059], ["Si", 0.6223, 0.625, 0.3059], ["Ge", 0.8778, 0.875, 0.3059], ["Si", 0.0027, 0.0, 0.2622], ["Ge", 0.2472, 0.25, 0.2622], ["Si", 0.0027, 0.5, 0.2622], ["Ge", 0.2472, 0.75, 0.2622], ["Si", 0.5027, 0.0, 0.2622], ["Ge", 0.7472, 0.25, 0.2622], ["Si", 0.5027, 0.5, 0.2622], ["Ge", 0.7472, 0.75, 0.2622], ["Si", 0.1223, 0.375, 0.2185], ["Ge", 0.3778, 0.125, 0.2185], ["Si", 0.1223, 0.875, 0.2185], ["Ge", 0.3778, 0.625, 0.2185], ["Si", 0.6223, 0.375, 0.2185], ["Ge", 0.8778, 0.125, 0.2185], ["Si", 0.6223, 0.875, 0.2185], ["Ge", 0.8778, 0.625, 0.2185], ["Si", 0.0027, 0.25, 0.1748], ["Ge", 0.2472, 0.0, 0.1748], ["Si", 0.0027, 0.75, 0.1748], ["Ge", 0.2472, 0.5, 0.1748], ["Si", 0.5027, 0.25, 0.1748], ["Ge", 0.7472, 0.0, 0.1748], ["Si", 0.5027, 0.75, 0.1748], ["Ge", 0.7472, 0.5, 0.1748], ["Si", 0.1223, 0.125, 0.1311], ["Ge", 0.3778, 0.375, 0.1311], ["Si", 0.1223, 0.625, 0.1311], ["Ge", 0.3778, 0.875, 0.1311], ["Si", 0.6223, 0.125, 0.1311], ["Ge", 0.8778, 0.375, 0.1311], ["Si", 0.6223, 0.625, 0.1311], ["Ge", 0.8778, 0.875, 0.1311], ["Si", 0.0047, 0.0032, 0.0859], ["Ge", 0.2555, 0.2435, 0.0882], ["Si", 0.002, 0.5039, 0.0872], ["Ge", 0.2416, 0.7585, 0.0856], ["Si", 0.5035, 0.002, 0.0861], ["Ge", 0.7398, 0.257, 0.0869], ["Si", 0.4941, 0.5117, 0.0884], ["Ge", 0.7494, 0.7467, 0.0878], ["Si", 0.1343, 0.3782, 0.0486], ["Ge", 0.3899, 0.1318, 0.039], ["Si", 0.1068, 0.8671, 0.0389], ["Ge", 0.3841, 0.6465, 0.041], ["Si", 0.6124, 0.3907, 0.0461], ["Ge", 0.8771, 0.1382, 0.0441], ["Si", 0.6246, 0.8726, 0.0446], ["Ge", 0.8792, 0.6275, 0.0417], ["Si", 0.0189, 0.2553, 0.0067], ["Ge", 0.2335, 0.0279, 0.9966], ["Si", 0.9569, 0.7479, 0.9863], ["Ge", 0.2845, 0.4792, 0.0051], ["Si", 0.4987, 0.2801, 0.9987], ["Ge", 0.7818, 0.9742, 0.0051], ["Si", 0.5176, 0.76, 0.993], ["Ge", 0.7124, 0.5352, 0.0016], ["O", 0.9465, 0.6065, 0.5268], ["O", 0.2852, 0.1379, 0.8425], ["O", 0.9841, 0.7598, 0.6447], ["Al", 0.519, 0.6126, 0.5397], ["O", 0.672, 0.6355, 0.5523], ["O", 0.9151, 0.8944, 0.9869], ["O", 0.2099, 0.8534, 0.6683], ["Al", 0.3803, 0.8407, 0.6715], ["O", 0.6539, 0.3486, 0.879], ["Al", 0.0118, 0.3788, 0.9186], ["O", 0.6235, 0.5714, 0.6582], ["O", 0.8949, 0.2396, 0.5517], ["O", 0.5391, 0.0659, 0.7575], ["Al", 0.9208, 0.8769, 0.611], ["Al", 0.3191, 0.7847, 0.7607], ["Al", 0.5848, 0.9361, 0.9238], ["O", 0.6717, 0.8352, 0.8906], ["O", 0.9976, 0.1285, 0.9012], ["Al", 0.1264, 0.153, 0.928], ["O", 0.4281, 0.9254, 0.4755], ["O", 0.0393, 0.093, 0.7685], ["Al", 0.1528, 0.4709, 0.8514], ["Al", 0.7441, 0.4704, 0.9017], ["Al", 0.843, 0.2371, 0.7099], ["Al", 0.8124, 0.8143, 0.6919], ["Al", 0.8625, 0.0989, 0.5696], ["O", 0.8781, 0.3817, 0.8895], ["Al", 0.2586, 0.9755, 0.8296], ["Al", 0.5831, 0.252, 0.6758], ["O", 0.1694, 0.3568, 0.7084], ["N", 0.1282, 0.4008, 0.5349], ["O", 0.972, 0.339, 0.969], ["O", 0.385, 0.363, 0.9779], ["O", 0.7804, 0.7822, 0.4865], ["Al", 0.8945, 0.1137, 0.7897], ["O", 0.7463, 0.3941, 0.6011], ["O", 0.7885, 0.025, 0.527], ["Al", 0.5814, 0.2226, 0.9076], ["Al", 0.6439, 0.0, 0.6267], ["Al", 0.3429, 0.8428, 0.5112], ["O", 0.1223, 0.5554, 0.6106], ["O", 0.9141, 0.8899, 0.8919], ["Al", 0.4325, 0.3849, 0.6024], ["Al", 0.2203, 0.0161, 0.6709], ["O", 0.3032, 0.4673, 0.87], ["O", 0.4262, 0.767, 0.7186], ["Al", 0.3281, 0.6276, 0.8496], ["O", 0.1588, 0.1604, 0.5379], ["Al", 0.453, 0.8922, 0.5792], ["Al", 0.8774, 0.0477, 0.8823], ["O", 0.9093, 0.2216, 0.6573], ["Al", 0.9638, 0.3867, 0.7894], ["N", 0.4688, 0.8428, 0.9511], ["Al", 0.2471, 0.5784, 0.6505], ["O", 0.4141, 0.2577, 0.9021], ["Al", 0.2519, 0.2909, 0.5216], ["O", 0.3489, 0.9381, 0.8745], ["O", 0.6208, 0.229, 0.5351], ["N", 0.0857, 0.0924, 0.6898], ["Al", 0.9775, 0.8706, 0.8397], ["O", 0.8525, 0.7062, 0.9514], ["O", 0.086, 0.2908, 0.608], ["Al", 0.8275, 0.6722, 0.5503], ["Al", 0.7507, 0.518, 0.6921], ["N", 0.4674, 0.6942, 0.8679], ["Al", 0.3135, 0.3763, 0.9183], ["O", 0.3733, 0.6788, 0.6498], ["Al", 0.6663, 0.2622, 0.5846], ["O", 0.9486, 0.7255, 0.815], ["Al", 0.8214, 0.6247, 0.8229], ["Al", 0.8441, 0.3598, 0.6436], ["Al", 0.3837, 0.7986, 0.9016], ["O", 0.2173, 0.0848, 0.6219], ["N", 0.2743, 0.191, 0.7543], ["O", 0.8794, 0.8231, 0.5605], ["O", 0.7347, 0.4628, 0.9544], ["O", 0.2479, 0.5084, 0.9509], ["O", 0.1304, 0.1122, 0.4477], ["O", 0.2322, 0.7592, 0.4892], ["O", 0.3589, 0.9971, 0.696], ["O", 0.885, 0.0004, 0.8272], ["O", 0.873, 0.2532, 0.8138], ["Al", 0.6613, 0.7194, 0.7505], ["O", 0.1288, 0.6098, 0.6874], ["Al", 0.0428, 0.2696, 0.5532], ["O", 0.9576, 0.8608, 0.7138], ["O", 0.1705, 0.6083, 0.8265], ["O", 0.9572, 0.4213, 0.4657], ["O", 0.6444, 0.6101, 0.4465], ["O", 0.5731, 0.9881, 0.567], ["O", 0.3648, 0.6578, 0.7916], ["Al", 0.3861, 0.0632, 0.7467], ["O", 0.5433, 0.2824, 0.621], ["O", 0.6935, 0.7133, 0.805], ["O", 0.0682, 0.5164, 0.897], ["Al", 0.0491, 0.153, 0.6365], ["N", 0.9171, 0.4895, 0.6703], ["O", 0.6091, 0.6497, 0.982], ["O", 0.8511, 0.482, 0.8078], ["N", 0.82, 0.0887, 0.7365], ["O", 0.7344, 0.1224, 0.6029], ["O", 0.7413, 0.6061, 0.8722], ["O", 0.3089, 0.2833, 0.4721], ["O", 0.9858, 0.946, 0.4813], ["Al", 0.9755, 0.0168, 0.7236], ["O", 0.5881, 0.2321, 0.9631], ["Al", 0.0512, 0.4701, 0.7084], ["O", 0.0332, 0.5255, 0.7606], ["O", 0.2516, 0.7083, 0.8967], ["Al", 0.621, 0.7133, 0.8587], ["Al", 0.2677, 0.2666, 0.8055], ["Al", 0.48, 0.613, 0.6884], ["Al", 0.3287, 0.3407, 0.7248], ["Al", 0.1186, 0.2067, 0.7324], ["O", 0.4916, 0.8928, 0.6329], ["O", 0.3311, 0.3287, 0.5662], ["Al", 0.1752, 0.0362, 0.5724], ["O", 0.7254, 0.959, 0.9508], ["O", 0.6878, 0.8651, 0.7253], ["O", 0.5181, 0.5081, 0.5832], ["O", 0.7803, 0.666, 0.7151], ["O", 0.9676, 0.3079, 0.7389], ["Al", 0.4214, 0.5336, 0.7639], ["O", 0.2601, 0.0698, 0.937], ["O", 0.1589, 0.7575, 0.7498], ["Al", 0.1879, 0.4122, 0.5919], ["O", 0.7788, 0.8951, 0.6424], ["O", 0.3076, 0.4431, 0.631], ["O", 0.1251, 0.9004, 0.8329], ["Al", 0.7916, 0.2784, 0.8603], ["Al", 0.156, 0.6226, 0.9273], ["O", 0.1069, 0.1482, 0.9851], ["O", 0.0813, 0.702, 0.9651], ["O", 0.4526, 0.2807, 0.7008], ["O", 0.3599, 0.3951, 0.7824], ["O", 0.7518, 0.143, 0.8847], ["Al", 0.0794, 0.6608, 0.7859], ["O", 0.6243, 0.0883, 0.6748], ["O", 0.1621, 0.3041, 0.9148], ["Al", 0.037, 0.5043, 0.505], ["O", 0.3282, 0.9348, 0.7807], ["Al", 0.8025, 0.8297, 0.9241], ["O", 0.4468, 0.7597, 0.5453], ["Al", 0.6602, 0.0278, 0.7271], ["Al", 0.9743, 0.6, 0.6304], ["Al", 0.8641, 0.8955, 0.5102], ["O", 0.1172, 0.3501, 0.8173], ["Al", 0.6759, 0.5456, 0.6022], ["O", 0.1099, 0.581, 0.4535], ["Al", 0.6359, 0.0785, 0.5235], ["O", 0.5642, 0.5925, 0.7411], ["O", 0.4721, 0.5388, 0.4936], ["Al", 0.3699, 0.096, 0.8925], ["N", 0.9976, 0.0241, 0.5956], ["O", 0.3698, 0.5107, 0.7112], ["Al", 0.0928, 0.7696, 0.694], ["N", 0.6144, 0.081, 0.4638], ["N", 0.7254, 0.3442, 0.6907], ["O", 0.8318, 0.6148, 0.604], ["O", 0.302, 0.9354, 0.5568], ["O", 0.5281, 0.0686, 0.902]]}, "definitions": "The barrier for holes is the channel's valence edge less the insulator's, and that for electrons is the insulator's conduction edge less the channel's. By our own rule, the glass's valence edge passes over one filled level for every 20 anions, which in oxides usually puts it 0.2 to 0.7 eV under the highest, and with nitrogen can put it further. Its conduction edge passes over up to as many empty levels that are spread over fewer than ten atoms.", "run_times": ["r²SCAN and HSE06 on the channel's crystal in our DFT code (8 atoms): 40 s on 16 vCPUs (AMD EPYC).", "melt, quench and vibrations of the glass with PET-MAD, 6 runs (124 atoms): 1,336 to 3,092 s each on 4 vCPUs (AMD EPYC, Intel Xeon).", "r²SCAN relaxation of the glass in our DFT code, 6 runs (124 atoms): 96 to 401 s each on 16 vCPUs (AMD EPYC, Intel Xeon).", "levels of the glass in our DFT code, once with HSE06 and twice with dielectric-dependent PBE0, 6 runs (124 atoms): 102 to 258 s each on 16 vCPUs (AMD EPYC, Intel Xeon).", "melt and quench of the insulator on the channel with PET-MAD, 10 runs (249 atoms): 451 to 1,046 s each on 16 vCPUs (AMD EPYC, Intel Xeon).", "r²SCAN relaxation of the stack in our DFT code, 10 runs (249 atoms): 116 to 423 s each on 16 vCPUs (AMD EPYC, Intel Xeon)."]}